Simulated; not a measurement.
{"formula": "LaAg2F8", "space_group": "I422", "property": "lattice thermal conductivity", "of": {"temperature_K": 300}, "method": {"name": "harmonic phonons by finite displacements in r²SCAN", "program": "Our DFT code for the forces and phonopy 4.13 for the interpolation, with our own scripts for the force constants and sums", "known_error": "In our tests of r²SCAN, 11 of 136 crystals with a measured structure had an imaginary mode, and in 7 crystals whose lowest mode was at 20i to 73i cm⁻¹, VASP's lay within 9 cm⁻¹ of it."}, "notes": ["The electrons are smeared by 0.15 eV, which weakens any anomaly that comes from the Fermi surface.", "The k-points can move a metal's low modes far: in our tests a denser mesh raised one by half in one metal, and made a large imaginary one real in another.", "The spectrum is that of this magnetic state, and weak moments that the real metal lacks could hide an instability.", "Wavevectors q are in the reciprocal axes of the conventional cell.", "The remaining notes are on the crystal's structure and ground state.", "Without a U, r²SCAN can turn an insulating oxide or halide with moments into a metal.", "r²SCAN can give a metal moments that are too large, or that the real one lacks, and can choose the wrong order."], "caution": "Some of these results are doubtful; see the notes after them.", "values": {"conductivity_W_per_m_K": null}, "structure": {"cell": {"a": 5.62, "c": 11.165}, "sites": [["Ag", "4d", 0, 0.5, 0.25], ["La", "2a", 0, 0, 0], ["F", "16k", 0.1709, 0.3073, 0.8738]], "relaxed_in": "r²SCAN", "starting_structure": "a calculated one from the Alexandria database"}, "ground_state": {"method": "r²SCAN", "program": "our DFT code", "energy_above_hull_meV_per_atom": 75, "magnetic_order": "ferromagnetic", "kind_of_order_is_decided_in_this_method": false}, "notes_on_the_results": {"notes": ["No conductivity was calculated, since the Boltzmann equation needs every phonon to be real.", "The imaginary modes weren't calculated again with more k-points, although too few can make one where the bands are steep.", "There are imaginary modes at 2 of the 4 wavevectors that were calculated. The lowest calculated mode is 186i cm⁻¹ at the zone-boundary point q = (0, 0, 1). It has 100% of its kinetic energy on F. F moves furthest. So in r²SCAN the crystal would distort at 0 K, but that functional can invent such a mode in a magnetic metal. In our test it gave a stable ferromagnet (hcp Co) a mode of about 250i cm⁻¹ in two codes, where PBEsol has a real one at 266 cm⁻¹.", "The remaining notes are on the crystal's structure and ground state.", "The magnetic order is undecided, since the lowest states are too close to rank with confidence.", "The ground state's Fermi level lies about 0.2 eV above a gap of about 1.0 eV, with 1 electron between them for every 11 atoms, and about 0.1 eV below a gap of about 0.4 eV, with 1 hole between them for every 11 atoms."]}, "run_times": {"this_property": ["Our DFT code, r²SCAN single point, 42 runs (spin-polarised): from 18 s (11 atoms, 8×8×8 k-mesh) to 4.8 min (22 atoms, 256 k-points) on 16 vCPUs, summing to 92 min.", "phonopy, phonon spectrum and thermal properties from given force constants (11 atoms): 2 s on 4 vCPUs (AMD EPYC).", "phonopy, phonon density of states from given force constants (11 atoms): 2 s on 4 vCPUs (AMD EPYC).", "Together these used 24 vCPU-hours."]}}